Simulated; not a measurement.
{"series": "Core levels after adsorption of AlEt3 on metals with adsorbed O", "what_changes": "the metal, with its usual cover of O", "about": "These values are gathered from the members' own records, and the series may have further members that aren't given here. A pair of members is compared in the methods that have both. The methods disagree on it if two put it in opposite orders, each by more than any stated margin, and it's otherwise too close to tell if one is within that margin. Signs are counted likewise. A percentage is null where the mean size is within the margin. Agreement between methods doesn't show that they're right.", "quantities": [{"quantity": "Al 2p3/2 binding energy from the Fermi level, in eV", "methods_and_checks": ["Plane-wave PAW DFT in VASP 6.6.1, as the difference of total energies with and without a core hole, corrected on a surface for the hole's periodic images. Each functional takes the same structure, which r²SCAN+rVV10 in our DFT code relaxed, mostly from a learned potential's proposal. Each element's binding energies are tied to one measured line, so the functionals' agreement on their size shows little, and it's their changes between members that test them. The runs have a frozen core, and on our test molecules r²SCAN's 2p shifts of Al, Si, P and S were on average 6 to 7% larger than all-electron PySCF's, by up to 0.6 eV, and some metals' were off by as large a share or more. A small shift whose initial- and final-state parts nearly cancel can be off by a larger one. A member with unlike atoms of an element gives the sort that its note names. Unless the quantity names an element, that atom can be of another element from one member to the next, as the one that binds comes first. Outside metals each face has its own zero, its vacuum level, so a change of binding energy between faces includes that of their potentials, and spectra wouldn't show it as it stands. Members can differ in their site and coverage, and their own records have the known errors."], "members": [{"member": "Mo(110), with half a layer of O in threefold hollows (2×1)", "note": "2p3/2 of Al in AlEt3, bonded to 3 C, and to O of the surface; its sort is unchecked against measurements", "r²SCAN": 72.54, "RPBE": 72.57, "PBEsol": 72.46}, {"member": "Ru(0001), with a quarter layer of O in hcp hollows (2×2)", "note": "2p3/2 of Al in AlEt3, bonded to 3 C, and to O of the surface; its sort is unchecked against measurements", "r²SCAN": 71.8, "RPBE": 71.87, "PBEsol": 71.76}, {"member": "Ir(111), with a quarter layer of O in fcc hollows (2×2)", "note": "2p3/2 of Al in AlEt3, bonded to 3 C, and to O of the surface; its sort is unchecked against measurements", "r²SCAN": 71.52, "RPBE": 71.62, "PBEsol": 71.55}], "agreement": {"margin": 0.1, "all methods": {"on_each_member's_sign": {"agree": 3, "disagree": 0}, "on_each_pair's_order": {"agree": 3, "disagree": 0}}, "RPBE against r²SCAN": {"on_each_member's_sign": {"agree": 3, "disagree": 0}, "on_each_pair's_order": {"agree": 3, "disagree": 0}, "mean_difference": 0.0667, "mean_absolute_difference_as_percent_of_the_mean_size": 0.1, "mean_absolute_difference_in_changes_between_members_as_percent_of_their_mean_size": 6.9}, "PBEsol against r²SCAN": {"on_each_member's_sign": {"agree": 3, "disagree": 0}, "on_each_pair's_order": {"agree": 3, "disagree": 0}, "mean_difference": -0.03, "mean_absolute_difference_as_percent_of_the_mean_size": 0.1, "mean_absolute_difference_in_changes_between_members_as_percent_of_their_mean_size": 10.8}}}, {"quantity": "shift from free AlEt3's Al bonded to 3 C, in eV", "methods_and_checks": ["Plane-wave PAW DFT in VASP 6.6.1, as the difference of total energies with and without a core hole, corrected on a surface for the hole's periodic images. Each functional takes the same structure, which r²SCAN+rVV10 in our DFT code relaxed, mostly from a learned potential's proposal. Each element's binding energies are tied to one measured line, so the functionals' agreement on their size shows little, and it's their changes between members that test them. The runs have a frozen core, and on our test molecules r²SCAN's 2p shifts of Al, Si, P and S were on average 6 to 7% larger than all-electron PySCF's, by up to 0.6 eV, and some metals' were off by as large a share or more. A small shift whose initial- and final-state parts nearly cancel can be off by a larger one. A member with unlike atoms of an element gives the sort that its note names. Unless the quantity names an element, that atom can be of another element from one member to the next, as the one that binds comes first. Outside metals each face has its own zero, its vacuum level, so a change of binding energy between faces includes that of their potentials, and spectra wouldn't show it as it stands. Members can differ in their site and coverage, and their own records have the known errors."], "members": [{"member": "Mo(110), with half a layer of O in threefold hollows (2×1)", "note": "2p3/2 of Al in AlEt3, bonded to 3 C, and to O of the surface; counted from free AlEt3's Al bonded to 3 C; its sort is unchecked against measurements", "r²SCAN": -1.27, "RPBE": -1.37, "PBEsol": -1.26}, {"member": "Ru(0001), with a quarter layer of O in hcp hollows (2×2)", "note": "2p3/2 of Al in AlEt3, bonded to 3 C, and to O of the surface; counted from free AlEt3's Al bonded to 3 C; its sort is unchecked against measurements", "r²SCAN": -1.89, "RPBE": -1.95, "PBEsol": -1.81}, {"member": "Ir(111), with a quarter layer of O in fcc hollows (2×2)", "note": "2p3/2 of Al in AlEt3, bonded to 3 C, and to O of the surface; counted from free AlEt3's Al bonded to 3 C; its sort is unchecked against measurements", "r²SCAN": -1.67, "RPBE": -1.75, "PBEsol": -1.59}], "agreement": {"margin": 0.1, "all methods": {"on_each_member's_sign": {"agree": 3, "disagree": 0}, "on_each_pair's_order": {"agree": 3, "disagree": 0}}, "RPBE against r²SCAN": {"on_each_member's_sign": {"agree": 3, "disagree": 0}, "on_each_pair's_order": {"agree": 3, "disagree": 0}, "mean_difference": -0.08, "mean_absolute_difference_as_percent_of_the_mean_size": 5.0, "mean_absolute_difference_in_changes_between_members_as_percent_of_their_mean_size": 6.5}, "PBEsol against r²SCAN": {"on_each_member's_sign": {"agree": 3, "disagree": 0}, "on_each_pair's_order": {"agree": 3, "disagree": 0}, "mean_difference": 0.0567, "mean_absolute_difference_as_percent_of_the_mean_size": 3.5, "mean_absolute_difference_in_changes_between_members_as_percent_of_their_mean_size": 11.3}}}, {"quantity": "C 1s binding energy from the Fermi level, in eV", "methods_and_checks": ["Plane-wave PAW DFT in VASP 6.6.1, as the difference of total energies with and without a core hole, corrected on a surface for the hole's periodic images. Each functional takes the same structure, which r²SCAN+rVV10 in our DFT code relaxed, mostly from a learned potential's proposal. Each element's binding energies are tied to one measured line, so the functionals' agreement on their size shows little, and it's their changes between members that test them. The runs have a frozen core, and on our test molecules r²SCAN's 2p shifts of Al, Si, P and S were on average 6 to 7% larger than all-electron PySCF's, by up to 0.6 eV, and some metals' were off by as large a share or more. A small shift whose initial- and final-state parts nearly cancel can be off by a larger one. A member with unlike atoms of an element gives the sort that its note names. Unless the quantity names an element, that atom can be of another element from one member to the next, as the one that binds comes first. Outside metals each face has its own zero, its vacuum level, so a change of binding energy between faces includes that of their potentials, and spectra wouldn't show it as it stands. Members can differ in their site and coverage, and their own records have the known errors."], "members": [{"member": "Mo(110), with half a layer of O in threefold hollows (2×1)", "note": "1s of C in AlEt3, bonded to 2 H, C and Al, and to Mo of the surface; its sort is unchecked against measurements", "r²SCAN": 283.22, "RPBE": 283.28, "PBEsol": 283.36}, {"member": "Ru(0001), with a quarter layer of O in hcp hollows (2×2)", "note": "1s of C in AlEt3, bonded to 2 H, C and Al; its sort is unchecked against measurements", "r²SCAN": 282.84, "RPBE": 282.93, "PBEsol": 282.94}, {"member": "Ir(111), with a quarter layer of O in fcc hollows (2×2)", "note": "1s of C in AlEt3, bonded to 2 H, C and Al; its sort is unchecked against measurements", "r²SCAN": 282.54, "RPBE": 282.66, "PBEsol": 282.72}], "agreement": {"margin": 0.1, "all methods": {"on_each_member's_sign": {"agree": 3, "disagree": 0}, "on_each_pair's_order": {"agree": 3, "disagree": 0}}, "RPBE against r²SCAN": {"on_each_member's_sign": {"agree": 3, "disagree": 0}, "on_each_pair's_order": {"agree": 3, "disagree": 0}, "mean_difference": 0.09, "mean_absolute_difference_as_percent_of_the_mean_size": 0.0, "mean_absolute_difference_in_changes_between_members_as_percent_of_their_mean_size": 8.8}, "PBEsol against r²SCAN": {"on_each_member's_sign": {"agree": 3, "disagree": 0}, "on_each_pair's_order": {"agree": 3, "disagree": 0}, "mean_difference": 0.14, "mean_absolute_difference_as_percent_of_the_mean_size": 0.0, "mean_absolute_difference_in_changes_between_members_as_percent_of_their_mean_size": 11.8}}}, {"quantity": "shift from free AlEt3's C bonded to 2 H, C and Al, in eV", "methods_and_checks": ["Plane-wave PAW DFT in VASP 6.6.1, as the difference of total energies with and without a core hole, corrected on a surface for the hole's periodic images. Each functional takes the same structure, which r²SCAN+rVV10 in our DFT code relaxed, mostly from a learned potential's proposal. Each element's binding energies are tied to one measured line, so the functionals' agreement on their size shows little, and it's their changes between members that test them. The runs have a frozen core, and on our test molecules r²SCAN's 2p shifts of Al, Si, P and S were on average 6 to 7% larger than all-electron PySCF's, by up to 0.6 eV, and some metals' were off by as large a share or more. A small shift whose initial- and final-state parts nearly cancel can be off by a larger one. A member with unlike atoms of an element gives the sort that its note names. Unless the quantity names an element, that atom can be of another element from one member to the next, as the one that binds comes first. Outside metals each face has its own zero, its vacuum level, so a change of binding energy between faces includes that of their potentials, and spectra wouldn't show it as it stands. Members can differ in their site and coverage, and their own records have the known errors."], "members": [{"member": "Mo(110), with half a layer of O in threefold hollows (2×1)", "note": "1s of C in AlEt3, bonded to 2 H, C and Al, and to Mo of the surface; counted from free AlEt3's C bonded to 2 H, C and Al; its sort is unchecked against measurements", "r²SCAN": -1.05, "RPBE": -1.15, "PBEsol": -0.97}, {"member": "Ru(0001), with a quarter layer of O in hcp hollows (2×2)", "note": "1s of C in AlEt3, bonded to 2 H, C and Al; counted from free AlEt3's C bonded to 2 H, C and Al; its sort is unchecked against measurements", "r²SCAN": -1.31, "RPBE": -1.38, "PBEsol": -1.23}, {"member": "Ir(111), with a quarter layer of O in fcc hollows (2×2)", "note": "1s of C in AlEt3, bonded to 2 H, C and Al; counted from free AlEt3's C bonded to 2 H, C and Al; its sort is unchecked against measurements", "r²SCAN": -1.11, "RPBE": -1.2, "PBEsol": -1.03}], "agreement": {"margin": 0.1, "all methods": {"on_each_member's_sign": {"agree": 3, "disagree": 0}, "on_each_pair's_order": {"agree": 2, "disagree": 0, "too_close_to_tell": 1}}, "RPBE against r²SCAN": {"on_each_member's_sign": {"agree": 3, "disagree": 0}, "on_each_pair's_order": {"agree": 2, "disagree": 0, "too_close_to_tell": 1}, "mean_difference": -0.0867, "mean_absolute_difference_as_percent_of_the_mean_size": 7.5, "mean_absolute_difference_in_changes_between_members_as_percent_of_their_mean_size": 11.5}, "PBEsol against r²SCAN": {"on_each_member's_sign": {"agree": 3, "disagree": 0}, "on_each_pair's_order": {"agree": 2, "disagree": 0, "too_close_to_tell": 1}, "mean_difference": 0.08, "mean_absolute_difference_as_percent_of_the_mean_size": 6.9, "mean_absolute_difference_in_changes_between_members_as_percent_of_their_mean_size": 0.0}}}, {"quantity": "shift from free AlEt3's C bonded to 3 H and C, in eV", "methods_and_checks": ["Plane-wave PAW DFT in VASP 6.6.1, as the difference of total energies with and without a core hole, corrected on a surface for the hole's periodic images. Each functional takes the same structure, which r²SCAN+rVV10 in our DFT code relaxed, mostly from a learned potential's proposal. Each element's binding energies are tied to one measured line, so the functionals' agreement on their size shows little, and it's their changes between members that test them. The runs have a frozen core, and on our test molecules r²SCAN's 2p shifts of Al, Si, P and S were on average 6 to 7% larger than all-electron PySCF's, by up to 0.6 eV, and some metals' were off by as large a share or more. A small shift whose initial- and final-state parts nearly cancel can be off by a larger one. A member with unlike atoms of an element gives the sort that its note names. Unless the quantity names an element, that atom can be of another element from one member to the next, as the one that binds comes first. Outside metals each face has its own zero, its vacuum level, so a change of binding energy between faces includes that of their potentials, and spectra wouldn't show it as it stands. Members can differ in their site and coverage, and their own records have the known errors."], "members": [{"member": "Mo(110), with half a layer of O in threefold hollows (2×1)", "note": "1s of C in AlEt3, bonded to 3 H and C; the mean of 1 at -1.03 and 2 at -1.03 in r²SCAN; counted from free AlEt3's C bonded to 3 H and C; its sort is unchecked against measurements", "r²SCAN": -1.03, "RPBE": -1.1, "PBEsol": -0.98}, {"member": "Ru(0001), with a quarter layer of O in hcp hollows (2×2)", "note": "1s of C in AlEt3, bonded to 3 H and C; counted from free AlEt3's C bonded to 3 H and C; its sort is unchecked against measurements", "r²SCAN": -1.27, "RPBE": -1.4, "PBEsol": -1.23}, {"member": "Ir(111), with a quarter layer of O in fcc hollows (2×2)", "note": "1s of C in AlEt3, bonded to 3 H and C; counted from free AlEt3's C bonded to 3 H and C; its sort is unchecked against measurements", "r²SCAN": -1.32, "RPBE": -1.46, "PBEsol": -1.27}], "agreement": {"margin": 0.1, "all methods": {"on_each_member's_sign": {"agree": 3, "disagree": 0}, "on_each_pair's_order": {"agree": 2, "disagree": 0, "too_close_to_tell": 1}}, "RPBE against r²SCAN": {"on_each_member's_sign": {"agree": 3, "disagree": 0}, "on_each_pair's_order": {"agree": 2, "disagree": 0, "too_close_to_tell": 1}, "mean_difference": -0.113, "mean_absolute_difference_as_percent_of_the_mean_size": 9.4, "mean_absolute_difference_in_changes_between_members_as_percent_of_their_mean_size": 24.1}, "PBEsol against r²SCAN": {"on_each_member's_sign": {"agree": 3, "disagree": 0}, "on_each_pair's_order": {"agree": 2, "disagree": 0, "too_close_to_tell": 1}, "mean_difference": 0.0467, "mean_absolute_difference_as_percent_of_the_mean_size": 3.9, "mean_absolute_difference_in_changes_between_members_as_percent_of_their_mean_size": 3.4}}}, {"quantity": "shift from the substrate's own line, of a surface atom that the species has changed, in eV", "methods_and_checks": ["Plane-wave PAW DFT in VASP 6.6.1, as the difference of total energies with and without a core hole, corrected on a surface for the hole's periodic images. Each functional takes the same structure, which r²SCAN+rVV10 in our DFT code relaxed, mostly from a learned potential's proposal. Each element's binding energies are tied to one measured line, so the functionals' agreement on their size shows little, and it's their changes between members that test them. The runs have a frozen core, and on our test molecules r²SCAN's 2p shifts of Al, Si, P and S were on average 6 to 7% larger than all-electron PySCF's, by up to 0.6 eV, and some metals' were off by as large a share or more. A small shift whose initial- and final-state parts nearly cancel can be off by a larger one. A member with unlike atoms of an element gives the sort that its note names. Unless the quantity names an element, that atom can be of another element from one member to the next, as the one that binds comes first. Outside metals each face has its own zero, its vacuum level, so a change of binding energy between faces includes that of their potentials, and spectra wouldn't show it as it stands. Members can differ in their site and coverage, and their own records have the known errors."], "members": [{"member": "Mo(110), with half a layer of O in threefold hollows (2×1)", "note": "3d5/2 of surface Mo bonded to H, O and 10 Mo, and to C of the species; its sort is unchecked against measurements", "r²SCAN": 0.24, "RPBE": 0.19, "PBEsol": 0.2}, {"member": "Ru(0001), with a quarter layer of O in hcp hollows (2×2)", "note": "3d5/2 of surface Ru bonded to H and 9 Ru; its sort is unchecked against measurements", "r²SCAN": -0.42, "RPBE": -0.4, "PBEsol": -0.36}, {"member": "Ir(111), with a quarter layer of O in fcc hollows (2×2)", "note": "4f7/2 of surface Ir bonded to H and 9 Ir; its sort is unchecked against measurements", "r²SCAN": -0.56, "RPBE": -0.55, "PBEsol": -0.53}], "agreement": {"margin": 0.1, "all methods": {"on_each_member's_sign": {"agree": 3, "disagree": 0}, "on_each_pair's_order": {"agree": 3, "disagree": 0}}, "RPBE against r²SCAN": {"on_each_member's_sign": {"agree": 3, "disagree": 0}, "on_each_pair's_order": {"agree": 3, "disagree": 0}, "mean_difference": -0.00667, "mean_absolute_difference_as_percent_of_the_mean_size": 6.6, "mean_absolute_difference_in_changes_between_members_as_percent_of_their_mean_size": 8.7}, "PBEsol against r²SCAN": {"on_each_member's_sign": {"agree": 3, "disagree": 0}, "on_each_pair's_order": {"agree": 3, "disagree": 0}, "mean_difference": 0.0167, "mean_absolute_difference_as_percent_of_the_mean_size": 10.7, "mean_absolute_difference_in_changes_between_members_as_percent_of_their_mean_size": 12.5}}}]}